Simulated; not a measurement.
{"formula": "YInTeS", "space_group": "R3m", "property": "band gap under pressure", "method": {"name": "r²SCAN+rVV10, from cells of slightly less and more volume with the shape and atoms relaxed, at 0 K", "program": "dft", "known_error": "In our tests of r²SCAN on nine mostly stiff crystals without moments, the gap's dE/d ln V was on average 1.0 eV from the measured one and its dE/dP 7 meV per GPa, though a soft crystal's error per GPa can be many times that."}, "notes": ["Its molecules, chains or layers are only weakly bound to one another, so the modulus, and any slope per GPa, is rough.", "The slopes leave out spin–orbit coupling, which can change them.", "The remaining notes are on the crystal's structure and ground state.", "Without spin–orbit coupling, a narrow gap in r²SCAN+rVV10 of a compound of Sb, Te, Hg or Tl can be too wide as well as too narrow."], "structure": {"cell": {"a": 4.193, "c": 23.434}, "sites": [["Y", "3a", 0, 0, 0], ["In", "3a", 0, 0, 0.1602], ["Te", "3a", 0, 0, 0.5811], ["S", "3a", 0, 0, 0.3842]], "relaxed_in": "r²SCAN+rVV10", "starting_structure": "a calculated one from the Alexandria database"}, "values": {"gap_slope_with_pressure_meV_per_GPa": -173, "gap_slope_with_log_volume_eV": 5.21, "least_direct_gap_slope_with_log_volume_eV": 5.67, "hydrostatic_bulk_modulus_GPa": 30.2}, "ground_state": {"method": "r²SCAN+rVV10", "program": "dft", "energy_above_hull_meV_per_atom": 113, "band_gap_eV": 1.01, "band_gap_with_spin_orbit_eV": 0.93, "magnetic_order": "none"}, "notes_on_the_results": {"notes": ["With 2% less and more volume (steps of 0.02 in ln V), and the shape and atoms relaxed, the pressure changes by +0.66 and −0.55 GPa, which is a bulk modulus of 30.2 GPa. Each 1% of volume changes a by 0.20% and c by 0.61%.", "The r²SCAN+rVV10 gap changes by −105 meV when squeezed and by +104 meV when stretched, so dE/d ln V is 5.21 eV and dE/dP is −172.5 meV per GPa.", "The least direct gap changes by −115 meV when squeezed and by +112 meV when stretched, so its dE/d ln V is 5.67 eV and its dE/dP is −187.8 meV per GPa."]}, "run_times": {"this_property": ["r²SCAN+rVV10 relaxation in a fixed cell, 5 runs (4 atoms, 392 k-points): from 9 s (2 steps) to 14 s (5 steps) on 4 vCPUs (AMD EPYC), summing to 58 s.", "r²SCAN+rVV10 single point with band energies, 3 runs (4 atoms, bands at 41 k-points): from 6 s (100 k-points) to 13 s (242 k-points) on 4 vCPUs, summing to 25 s.", "Together these used 5.5 vCPU-minutes."]}}